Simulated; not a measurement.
{"formula": "BaTiO3", "space_group": "P2_1/m", "property": "effective masses", "method": {"name": "r²SCAN without spin–orbit coupling or phonons, as the bare bands' conductivity masses, averaged over each edge's carriers at 300 K", "program": "The DFT code and BoltzTraP2 26.3.1"}, "notes": ["A carrier's mass is the harmonic mean over directions.", "The distance to the next band is the least at one k-point, among the states within 0.1 eV of the edge.", "Coordinates of k are in the reciprocal axes of the conventional cell.", "The remaining notes are on the crystal's structure and ground state.", "The crystal lies 74 meV per atom above another structure of this formula, a measured one (COD 9016624) in space group R3m.", "In a wide-gap oxide of Ti, V, Nb, Ta, Mo or W, the gap in r²SCAN is typically 0 to 15% below the measured edge of absorption, by our tests."], "caution": "Some of these results are doubtful; see the notes after them.", "structure": {"cell": {"a": 5.666, "b": 5.338, "c": 6.727, "beta": 109.06}, "sites": [["Ba", "2e", 0.0494, 0.25, 0.252], ["Ti", "2e", 0.4199, 0.25, 0.9082], ["O", "2e", 0.183, 0.25, 0.6616], ["O", "4f", 0.3151, 0.5022, 0.0636]], "relaxed_in": "r²SCAN", "starting_structure": "a calculated one from the Alexandria database"}, "values": {"electron_mass_mₑ": 3.0, "electron_masses_by_direction_mₑ": {"along b": 1.4, "at 20° from a": 5.0, "at 20° from the normal to the ab plane": 10}, "electron_density_of_states_mass_mₑ": 4.6, "effective_density_of_conduction_states_at_300_K_per_cm3": 2.5e+20, "conduction_bottom_at": "zone-boundary point k = (0.5, 0, 0)", "distance_to_the_next_conduction_band_eV": 0.22, "hole_mass_mₑ": 2.2, "hole_masses_by_direction_mₑ": {"along b": 1.0, "at 3° from a": 2.9, "at 3° from the normal to the ab plane": 19}, "hole_density_of_states_mass_mₑ": 4.1, "effective_density_of_valence_states_at_300_K_per_cm3": 2.1e+20, "valence_top_at": "near k = (0.49, 0, −0.24)", "distance_to_the_next_valence_band_eV": 0.01}, "measured": ["Measured on BaTiO3 (phase not stated): electron mass 10 m_e (smallest effective mass, slightly oxygen-deficient).", "Measured on BaTiO3 (P4mm): electron mass 6.5 m_e (n-type).", "Measured on BaTiO3 (P4mm): electron mass 6.5 m_e."], "ground_state": {"method": "r²SCAN", "program": "dft", "energy_above_hull_meV_per_atom": 74, "magnetic_order": "none"}, "notes_on_the_results": {"notes": ["HSE06 puts the conduction bottom at Γ, so the electrons' masses may differ from these."], "on_the_method": {"known_error": "We have no test on bands as narrow as its electrons', whose masses depend strongly on the functional, and whose real carriers often hop as small polarons, while in our tests the holes' masses of nine semiconductors were 13% off HSE06's."}}, "run_times": {"this_property": ["r²SCAN single point with band energies, 2 runs (10 atoms, 60 k-points): 9 s (bands at 1 k-point) and 19 s (bands at 88 k-points) on 4 vCPUs (AMD EPYC).", "r²SCAN single point with band energies, 4 runs (10 atoms, 60 k-points): from 10 s to 15 s (both of those: bands at 320 k-points) on 16 vCPUs (AMD EPYC), summing to 49 s.", "BoltzTraP2, band interpolation and Boltzmann transport (10 atoms, 6 bands, 597 irreducible k-points): 9 s on 4 vCPUs (AMD EPYC).", "Together these used 16 vCPU-minutes."]}}